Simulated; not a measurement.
{"formula": "Cu3O2(PO4)", "space_group": "Cmc2_1", "property": "magnetic ordering temperature, exchange couplings and magnons", "method": {"name": "r²SCAN fit to collinear orders' energies, with a classical Monte Carlo", "program": "The DFT code and UppASD 6.0.2", "known_error": "Our tests had too few crystals with such spins to give its error."}, "notes": ["The couplings are from the energies of collinear orders, with the relaxed crystal held. 22 runs were made, in cells of up to 40 atoms. The k-meshes have 45 to 90 points.", "The magnons are from linear spin-wave theory without anisotropy.", "This fit gave KCuF₃ five times its measured temperature, so with spins on Cu its temperatures may be far too high.", "The Curie–Weiss temperature is much rougher than an ordering temperature, and can have the wrong sign where couplings compete.", "A coupling's neighbours are the number of such pairs that an atom of its first site has, on average.", "With the same couplings, quantum spins S would have mean-field and Curie–Weiss temperatures (S + 1)/S times as large as these classical ones.", "An element's sites are numbered as they come in the structure.", "The remaining notes are on the crystal's structure and ground state.", "r²SCAN can choose the wrong magnetic order, or give one to a crystal that really has none."], "caution": "Some of these results are doubtful; see the notes after them.", "values": {"neel_temperature_K": 16, "mean_field_temperature_K": 25, "curie_weiss_temperature_K": 17, "model_keeps_the_order": true, "magnon_bandwidth_meV": 28, "fastest_magnon_speed_km_per_s": 2.8, "slowest_magnon_speed_km_per_s": 1.1, "mean_spins_with_what_they_induce_μB": {"Cu2": 1.0}, "chief_couplings": [{"pair": "Cu2–Cu2", "distance_Å": 2.97, "neighbours": 1, "spins": "parallel", "J_meV": 1.67}, {"pair": "Cu2–Cu2", "distance_Å": 3.82, "neighbours": 2, "spins": "parallel", "J_meV": 0.77}, {"pair": "Cu2–Cu2", "distance_Å": 3.96, "neighbours": 2, "spins": "opposed", "J_meV": -0.35}, {"pair": "Cu2–Cu2", "distance_Å": 4.83, "neighbours": 2, "spins": "parallel", "J_meV": -0.05}, {"pair": "Cu2–Cu2", "distance_Å": 4.96, "neighbours": 1, "spins": "parallel", "J_meV": 0.23}, {"pair": "Cu2–Cu2", "distance_Å": 5.09, "neighbours": 2, "spins": "parallel", "J_meV": -0.78}, {"pair": "Cu2–Cu2", "distance_Å": 5.52, "neighbours": 2, "spins": "opposed", "J_meV": -0.67}, {"pair": "Cu2–Cu2", "distance_Å": 5.52, "neighbours": 2, "spins": "opposed", "J_meV": 0.47}, {"pair": "Cu2–Cu2", "distance_Å": 5.9, "neighbours": 2, "spins": "parallel", "J_meV": 0.19}, {"pair": "Cu2–Cu2", "distance_Å": 6.26, "neighbours": 2, "spins": "parallel", "J_meV": 1.44}, {"pair": "Cu2–Cu2", "distance_Å": 6.95, "neighbours": 2, "spins": "opposed", "J_meV": 0.05}, {"pair": "Cu2–Cu2", "distance_Å": 7.11, "neighbours": 2, "spins": "parallel", "J_meV": 0.18}]}, "structure": {"cell": {"a": 7.934, "b": 11.407, "c": 5.094}, "sites": [["Cu", "4a", 0, 0.012, 0], ["Cu", "8b", 0.1871, 0.3755, 0.1061], ["P", "4a", 0, 0.3013, 0.5557], ["O", "4a", 0, 0.3293, 0.8549], ["O", "4a", 0, 0.4138, 0.3742], ["O", "8b", 0.1594, 0.2364, 0.4715], ["O", "8b", 0.1604, 0.0139, 0.7471]], "relaxed_in": "r²SCAN", "starting_structure": "a calculated one from the Alexandria database"}, "ground_state": {"method": "r²SCAN", "program": "dft", "energy_above_hull_meV_per_atom": 72, "magnetic_order": "antiferromagnetic"}, "notes_on_the_results": {"notes": ["Some of its fitted couplings may be false, so none of these values can be relied on.", "They are fitted to E = −Σ J e·e over pairs of unit vectors, so a positive J favours parallel spins. There are 14 couplings, out to 7.1 Å, which take in those of longer bonds. Of the couplings, 2 are too small to tell from none, and taken as none. The fit misses the energies by 0.02 meV per spin, where those energies span 7.0 meV per spin.", "All of one atom's couplings add up to: Cu2 +6.42 meV. In such a sum each counts as positive where it favours this order. In the model, parallel spins lie 1.0 meV per spin above this order, with the structure held.", "In the model this order is stable against every small turn, so no spiral, canting or other order lies lower.", "The fit has strong couplings of opposite signs at about 5.5 Å. They may stand in for a longer bond that it lacks, in which case its ordering temperature and magnons may be far off.", "The remaining notes are on the crystal's structure and ground state.", "Without a U, the gap in r²SCAN of a compound with moments on an open d shell can be several times too narrow."]}, "run_times": {"this_property": ["r²SCAN single point, 21 runs (spin-polarised): from 15 s (20 atoms, 90 k-points) to 61 s (40 atoms, 45 k-points) on 16 vCPUs (AMD EPYC), summing to 12 min.", "r²SCAN single point (20 atoms, 90 k-points, spin-polarised): 46 s on 4 vCPUs (AMD EPYC).", "UppASD, classical Heisenberg Monte Carlo temperature scan with the model's ground state and spin waves (8 spins and 88 couplings per cell, supercells of some thousands of spins): 21 s on 16 vCPUs (AMD EPYC).", "Together these used 3.5 vCPU-hours."]}}